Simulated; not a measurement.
{"property": "capture of carriers at a defect's level", "host": "β-Ga₂O₃", "formula": "Ga2O3", "space_group": "C2/m", "defect": "C on a site of O next to Hf on a site of Ga", "symbol": "C_O–Hf_Ga", "level": "(+2/+1)", "lies_on": "site 2 of Ga's 2 kinds (6 O at a mean 2.00 Å in the crystal) and site 3 of O's 3 kinds (3 Ga at a mean 1.87 Å in the crystal)", "method": "Every value is calculated by DFT, and not measured, in our plane-wave PAW DFT code. Each is under its method's name: the screened hybrid HSE06; DD-r²SCAN, which is r²SCAN with a share of 1/ε∞ = 0.265 of unscreened exact exchange; the middle-range hybrid HISS; or plain r²SCAN, whose gap is too narrow. The cell has 170 sites, on r²SCAN's lattice, with one mean-value k-point and smooth cutoffs centred on 510 eV (HSE06 and HISS) and 540 eV (DD-r²SCAN and r²SCAN). Each charge's start came from a search of many sites, shapes and spins in r²SCAN and HSE06, on an earlier build. HSE06 relaxed those starts. To find two states that a downhill path joins, one charge's structure is then given the other charge and relaxed. Each method relaxed both states at those spins, and followed each along the line through the minima, with closed shells kept unpolarised. Lower electronic states were searched for at both minima's structures, and not at the other points. The points take a looser SCF tolerance than the default, which moved a test's energy by under 0.2 meV. Where the carrier leaves its orbital on the defect, the difference of the two curves is extended as a straight line. Levels have Kumagai and Oba's correction (Phys. Rev. B 89, 195205), and count from that method's own band edges. The ions beyond the cell are added, as a second vibration that a point charge displaces, to the relaxation energies, Huang–Rhys factors, light, barriers and cross-sections. Cross-sections follow Alkauskas, Yan and Van de Walle (Phys. Rev. B 90, 075202), on each method's anharmonic curves. All take HSE06's electron–phonon coupling with the bands within 26 meV of the edge, uncorrected for the cell's charge, and a point charge's Sommerfeld factor at HSE06's harmonic mean mass. That analysis is by our own code. There is no spin–orbit coupling, dispersion term, vibrational entropy or narrowing of the gap by vibrations.", "lab_check": {"result": "This kind missed most of the marks that were set before it was compared with measurements. Only its levels passed. The figures are HSE06's, mostly for Si, Ge and GaN, and no gate oxide or silicon nitride was checked.", "levels": "Passed in HSE06 and DD-r²SCAN, and missed in the other two. 55 of 57 were found, and missed by 0.13 eV on average (10% of the gap), and by up to 0.67. DD-r²SCAN's missed by 0.13, HISS's by 0.18 and r²SCAN's by 0.28. Differences within a host missed by 0.14 eV, which is 90% of their mean size, though those over 0.2 eV had the right sign in 93% of pairs. The only three in oxides (Ga₂O₃ and ZnO) were all about 0.4 eV too shallow (34 to 71% of their depth). HSE06's gaps of GaN and AlN are 8% too narrow, and the other hybrids' 5 to 16% too wide. Oxides' gaps may be further off.", "relaxation_energies": "Missed. 20 were too large by 0.17 eV on average (53% of the measured mean), as an offset and not a factor, and the other hybrids' were larger still. In GaN about 0.07 eV of that comes from how the measured ones are defined. Changes within a host were good to 28%, and those over 0.1 eV had the right sign in 96% of pairs. Ten phonon energies were 37% too low, largely as they leave out the ions beyond the cell.", "light": "Missed. All 16 energies were too low, by 0.45 eV on average (17%; DD-r²SCAN's missed by 12% and HISS's by 11%) and by up to 1.3 in ZnO, though changes over 0.2 eV within a host all had the right sign. Ten widths in GaN were within 11% on average, but their order was unreliable.", "cross_sections": "Missed badly. 30 of 44 got a value. The 16 that release under three times their relaxation energy were off by a median factor of 10, and by up to 10⁵. The other 14 were off by a median factor of about 6,000, and by up to 10¹⁰ or more, nearly all too low, as were all 7 at attractive centres.", "barriers": "Missed. The cross-sections' own had a value for only 11, which missed by 0.02 eV on average, or as much as their size. Of the 16 classical barriers on the curves, 8 were under 0.1 eV, and the rest were 0.12 to 2.3 eV. So a high barrier or a small cross-section here doesn't show that the real capture is slow."}, "known_error": "A random sample, of 69 levels of 25 defects, was repeated in HSE06 in a cell about twice as large, at one k-point. In gaps over 2 eV the levels moved by 0.3% of the gap on average, the relaxation energies by 1.5% of their mean and the barriers by 5% of theirs. In narrower gaps those were 1.3%, 7% and 27%, the last mostly in a few cases. Cross-sections typically moved under twofold, but at worst by over 10⁵ (in Ge). By the later, fuller set of those repeats, about one in nine distances between the minima, and one in seven Huang–Rhys factors, moved by 10% or more. Searching 26 crossings in all coordinates changed their barriers by about 20% of their mean, and lowered 5 by over 0.1 eV. In a small cell, VASP's HSE06 repeated 172 sums of the two relaxation energies to 0.3% of their mean in the wider gaps, and to 0.5% in the narrower. In one more it ended in another electronic state, and was 55% higher. A barrier that rests on an extended curve is rough. Searching 61 defects again, with three times the random moves, found a lower state at 7 of their 183 stable charges (4%).", "definitions": "Q is the mass-weighted distance along the straight line from the higher charge's minimum (x = 0) to the lower's (x = 1). A charge's relaxation energy is its energy at the other's structure above its own minimum. Its phonon energy is from the cell's curvature along Q about that minimum, and its Huang–Rhys factor counts the phonons in its relaxation. A barrier on the curves is the least classical energy at which the two states meet, with the carrier at its band's edge. Tunnelling or a crossing off the line can make a real activation energy far lower, and a repulsive centre's field adds to it. Marcus's is (released − λ)²/4λ, for the mean relaxation energy λ, where the two are within twofold. A capture is inverted if it releases more than the final charge's relaxation energy. Light's energies are vertical ones, between the level and that band's edge. They're given where they lie in the gap and both charges keep the carrier on the defect, and don't show that it glows. A width is at half height, for a Gaussian. It takes one vibration along the line for all those in the cell, and so is narrower than they would give wherever soft and stiff ones both take part. A cross-section is for direct capture by many phonons alone, into one final structure, and is the coefficient over √(3kT/m), with the density-of-states mass. It leaves out capture through excited or hydrogen-like states, other vibrations, Auger capture and light, so a real one can be far larger. The carrier is taken to be in its band, though many oxides trap holes by themselves. A host's atom between the sites, with an empty site beside it, has sometimes just swung aside by about 1 Å, with its bonds whole. A small v is a vacancy.", "notes_with_values_in_HSE06_unless_they_name_another_method": ["In this host HSE06 traps a hole with no defect, about 0.24 eV from its band's edge. So a defect binds one only by as much as its level is deeper than that.", "Some of these results are doubtful; see the notes after them."], "band_gap_eV": {"HSE06": 4.21, "DD-r²SCAN": 5.54, "HISS": 5.39, "r²SCAN": 3.02}, "level_above_valence_band_eV": {"HSE06": 1.68, "DD-r²SCAN": 2.46, "HISS": 2.36, "r²SCAN": 0.87}, "distance_between_the_minima_u½Å": {"HSE06": 2.02, "DD-r²SCAN": 2.05, "HISS": 2.07, "r²SCAN": 1.95}, "longest_move_of_an_atom_Å": {"HSE06": 0.15, "DD-r²SCAN": 0.15, "HISS": 0.15, "r²SCAN": 0.16}, "part_of_each_relaxation_energy_from_ions_beyond_the_cell_eV": 0.3, "states": [{"charge": 2, "net_spin_μB": 1, "structure_in_HSE06": "One Hf lies on a 6-fold site of Ga, with 5 O at 1.99 to 2.18 Å and 1 C at 2.33 Å. One C lies 0.79 Å from a 3-fold site of O, with 1 O at 1.42 Å, 2 Ga at 2.00 Å and 1 Hf at 2.33 Å. Those two atoms are 2.33 Å apart.", "relaxation_energy_eV": {"HSE06": 1.13, "DD-r²SCAN": 1.21, "HISS": 1.23, "r²SCAN": 1.04}, "phonon_energy_meV": {"HSE06": 42, "DD-r²SCAN": 43, "HISS": 43, "r²SCAN": 41}, "Huang_Rhys_factor": {"HSE06": 24.0, "DD-r²SCAN": 25.0, "HISS": 26.0, "r²SCAN": 22.0}}, {"charge": 1, "net_spin_μB": 0, "structure_in_HSE06": "One Hf lies on a 6-fold site of Ga, with 5 O at 2.01 to 2.22 Å and 1 C at 2.16 Å. One C lies 0.67 Å from a 3-fold site of O, with 1 O at 1.55 Å, 2 Ga at 1.95 Å and 1 Hf at 2.16 Å. Those two atoms are 2.16 Å apart.", "relaxation_energy_eV": {"HSE06": 1.2, "DD-r²SCAN": 1.28, "HISS": 1.3, "r²SCAN": 1.14}, "phonon_energy_meV": {"HSE06": 44, "DD-r²SCAN": 45, "HISS": 45, "r²SCAN": 43}, "Huang_Rhys_factor": {"HSE06": 24.0, "DD-r²SCAN": 26.0, "HISS": 26.0, "r²SCAN": 23.0}}], "electron_capture": {"reaction": "C_O–Hf_Ga(+2) + e⁻ → C_O–Hf_Ga(+1)", "centre": "attractive", "energy_released_eV": {"HSE06": 2.53, "DD-r²SCAN": 3.08, "HISS": 3.03, "r²SCAN": 2.15}, "barrier_rests_on_an_extended_curve_in": "r²SCAN", "Marcus's_barrier_eV": {"HSE06": 0.4, "DD-r²SCAN": 0.68, "HISS": 0.62, "r²SCAN": 0.26}, "emitted_light_eV": {"HSE06": 1.33, "DD-r²SCAN": 1.8, "HISS": 1.73, "r²SCAN": 1.02}, "its_width_at_0_K_eV": {"HSE06": 0.59, "DD-r²SCAN": 0.61, "HISS": 0.62, "r²SCAN": 0.58}, "absorbed_light_that_frees_the_carrier_eV": {"HSE06": 3.66, "DD-r²SCAN": 4.29, "HISS": 4.27}, "doubts_on_the_cross_section": "An attractive centre often captures much faster through its hydrogen-like states.", "direct_multiphonon_cross_section_at_300_K_cm²": {"HSE06": 2.3e-17, "DD-r²SCAN": 8.9e-20, "HISS": 2.7e-19, "r²SCAN": 4.4e-16}, "its_range_among_the_hybrids_in_decades": 2.4, "in_HSE06": {"coupling_eV_per_u½Å": 0.033, "coupling_taken_at": "C_O–Hf_Ga(+1)", "Sommerfeld_factor_at_300_K": 15.0, "coefficient_at_300_K_cm³_per_s": 5.2e-10, "cross_section_cm²": {"150 K": 1e-17, "450 K": 7.1e-17}, "its_activation_energy_near_300_K_eV": 0.06}}, "hole_capture": {"reaction": "C_O–Hf_Ga(+1) + h⁺ → C_O–Hf_Ga(+2)", "centre": "repulsive", "energy_released_eV": {"HSE06": 1.68, "DD-r²SCAN": 2.46, "HISS": 2.36, "r²SCAN": 0.87}, "barrier_on_the_curves_eV": {"HSE06": 0.08, "r²SCAN": 0.01}, "Marcus's_barrier_eV": {"HSE06": 0.06, "DD-r²SCAN": 0.3, "HISS": 0.24, "r²SCAN": 0.01}, "emitted_light_eV": {"HSE06": 0.55, "DD-r²SCAN": 1.26, "HISS": 1.12}, "its_width_at_0_K_eV": {"DD-r²SCAN": 0.58, "HISS": 0.58}, "absorbed_light_that_frees_the_carrier_eV": {"HSE06": 2.88, "DD-r²SCAN": 3.74, "HISS": 3.66, "r²SCAN": 2.01}, "doubts_on_the_cross_section": "A point charge overstates the repulsion of so heavy or weakly screened a carrier.", "direct_multiphonon_cross_section_at_300_K_cm²": {"HSE06": 1.1e-20, "DD-r²SCAN": 2e-23, "HISS": 1.1e-22, "r²SCAN": 4.5e-20}, "its_range_among_the_hybrids_in_decades": 2.7, "in_HSE06": {"coupling_eV_per_u½Å": 0.016, "coupling_taken_at": "C_O–Hf_Ga(+2)", "Sommerfeld_factor_at_300_K": 1.4e-05, "coefficient_at_300_K_cm³_per_s": 6.9e-14, "cross_section_cm²": {"150 K": 2.8e-22, "450 K": 7.5e-20}, "its_activation_energy_near_300_K_eV": 0.13}}, "agreement_between_methods": {"the_level_lies": {"in the gap's lower half": "HSE06, DD-r²SCAN, HISS and r²SCAN"}, "the_lower_barrier_on_the_curves_is": {"the hole's": "HSE06, DD-r²SCAN, HISS and r²SCAN"}, "the_electron's_capture_is": {"inverted": "HSE06, DD-r²SCAN, HISS and r²SCAN"}, "the_hole's_capture_is": {"inverted": "HSE06, DD-r²SCAN and HISS", "not inverted": "r²SCAN"}, "range_of_λ_among_the_hybrids_as_percent_of_its_mean": 8}, "atoms_in_HSE06": {"orbital_that_takes_the_carrier": "By Löwdin's projections at x = 0.5 and one k-point, which can make like atoms differ, it has 54% on C1 (mostly p), 14% on Hf1 (mostly d) and 6% on O1 (mostly p), and 1% on the half of the atoms that is furthest from the defect.", "bonds_and_near_distances_that_change_most_Å_from_+2_to_+1": ["Hf1–C1 2.327 → 2.157", "Ga3–O1 2.324 → 2.185", "O1–C1 1.422 → 1.550", "O4–Hf1 2.005 → 2.078", "O4–Ga5 2.200 → 2.141", "O4–Ga4 2.177 → 2.121"], "columns": "atom | place at x = 0, in Å from the defect's middle | move to x = 1, in Å | moments at x = 0 and 1, in μB | Bader charges likewise", "nearest_atoms": ["Hf1 | 1.14 0.00 -0.26 | -0.04 0.00 -0.02 | 0.14 0.00 | 2.68 2.63", "C1 | -1.14 0.00 0.26 | 0.12 0.00 -0.09 | 0.50 0.00 | -0.46 -0.91", "O1 | -1.29 0.01 1.67 | -0.05 0.00 0.01 | 0.10 0.00 | -1.24 -1.20", "O2 | 1.31 -1.63 -1.40 | 0.04 -0.02 -0.01 | 0.00 0.00 | -1.35 -1.36", "O3 | 1.31 1.63 -1.39 | 0.04 0.02 -0.01 | 0.00 0.00 | -1.35 -1.36", "Ga1 | -1.90 1.59 -0.68 | 0.00 -0.08 -0.01 | 0.04 0.00 | 1.82 1.78", "Ga2 | -1.89 -1.59 -0.69 | 0.00 0.08 -0.01 | 0.04 0.00 | 1.82 1.78", "O4 | 3.00 -0.01 0.47 | 0.00 0.00 0.07 | 0.02 0.00 | -1.35 -1.36", "O5 | 0.92 -1.56 1.25 | 0.02 -0.03 0.01 | 0.01 0.00 | -1.36 -1.36", "O6 | 0.91 1.55 1.26 | 0.03 0.03 0.01 | 0.01 0.00 | -1.36 -1.36", "Ga3 | -3.61 0.01 1.89 | 0.08 0.00 -0.03 | 0.01 0.00 | 2.03 2.03", "Ga4 | 2.79 -1.57 1.98 | -0.01 0.02 0.00 | 0.00 0.00 | 2.05 2.05", "Ga5 | 2.78 1.57 1.99 | 0.00 -0.02 0.00 | 0.00 0.00 | 2.05 2.05"]}, "curves_in_HSE06": {"columns": "x | Q in u½Å | the cell's energy in eV above its own minimum, of C_O–Hf_Ga(+2) | of C_O–Hf_Ga(+1). Brackets mark a point that the curve leaves out, as one charge's electrons are changing their state there or before it, and a dash one that wasn't obtained.", "points": ["-1.75 | -3.53 | 2.589 | (5.732)", "-1.28 | -2.58 | 1.397 | (4.371)", "-0.84 | -1.69 | 0.601 | 2.987", "-0.41 | -0.82 | 0.142 | 1.778", "0.00 | 0.00 | 0.000 | 0.906", "0.25 | 0.51 | 0.053 | 0.512", "0.50 | 1.01 | 0.211 | 0.229", "0.75 | 1.52 | 0.471 | 0.057", "1.00 | 2.02 | 0.832 | 0.000", "1.39 | 2.81 | 1.588 | 0.143", "1.80 | 3.63 | (2.534) | 0.606", "2.21 | 4.46 | – | 1.408", "2.63 | 5.31 | – | 2.611"]}, "host_crystal": {"primitive_cell_Å": ["0.0000 3.0398 0.0000", "-1.3888 0.0000 5.6410", "6.1283 -1.5199 0.0022"], "supercell_matrix": [[-2, -2, -1], [-4, 1, 0], [1, -1, -2]], "nearest_image_Å": 12.6, "means_over_directions_in_r²SCAN": {"optical_permittivity": 3.78, "static_permittivity": 11.0, "mean_longitudinal_optical_phonon_meV": 80}, "masses_of_one_band_and_valley_in_HSE06": {"electron": {"density_of_states": 0.27, "harmonic_mean": 0.27}, "hole": {"density_of_states": 3.7, "harmonic_mean": 3.6}}}, "notes_on_the_results": {"notes_with_values_in_HSE06_unless_they_name_another_method": ["This C_O–Hf_Ga(+2) lies 0.28 eV above the lowest that was found at that charge, which lies on site 1 of O's 3 kinds (3 Ga at a mean 1.91 Å in the crystal) and site 2 of Ga's 2 kinds (6 O at a mean 2.00 Å in the crystal). The level between the two charges' lowest states, which needs a change of site, is at 1.96 eV from the valence band's edge.", "In the search for starts this pair at +2 and +1 lay above its separated parts at every Fermi level, so there it isn't bound, and would last only while they can't move."]}, "run_times": ["HSE06 relaxation and search for lower electronic states in our DFT code, 4 runs (170 atoms): 22 to 31 s each on one H100.", "HSE06 in our DFT code: both charges' relaxations, the points of both curves, and the searches for lower electronic states (170 atoms): 202 s on one H100.", "HSE06 relaxation of the perfect supercell, and band edges in the primitive cell, in our DFT code (170 atoms): 19 s on one H200.", "HSE06 electron–phonon couplings with the band edges in our DFT code (170 atoms): 201 s on one H100.", "DD-r²SCAN in our DFT code: both charges' relaxations, the points of both curves, and the searches for lower electronic states (170 atoms): 289 s on one H100.", "DD-r²SCAN relaxation of the perfect supercell, and band edges in the primitive cell, in our DFT code (170 atoms): 17 s on one H200.", "HISS in our DFT code: both charges' relaxations, the points of both curves, and the searches for lower electronic states (170 atoms): 277 s on one H100.", "HISS relaxation of the perfect supercell, and band edges in the primitive cell, in our DFT code (170 atoms): 51 s on one H200.", "r²SCAN in our DFT code: both charges' relaxations, the points of both curves, and the searches for lower electronic states (170 atoms): 826 s on 32 vCPUs (Intel Xeon 6975P-C).", "r²SCAN relaxation of the perfect supercell, and band edges in the primitive cell, in our DFT code (170 atoms): 20 s on 32 vCPUs (AMD EPYC)."]}